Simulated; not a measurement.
{"formula": "Ni3Si", "space_group": "Pm-3m", "property": "dilute substitutional solute", "of": {"solute": "Te"}, "method": {"name": "r²SCAN supercell, relaxed in a fixed cell and corrected for its strain", "program": "dft", "known_error": "In pure non-magnetic metals, plain r²SCAN missed 22 measured heats of solution by 0.13 eV on average and up to 0.5, 32 changes of volume by 0.6 Å³ and up to 3.8, with transition metals' the worst, and 18 bindings with a vacancy by 0.07 eV and up to 0.2, and all three heats at saturation were 0.3 to 0.7 eV too high; no compound was checked."}, "notes": ["One atom of Te took the place of one of Si or Ni in a supercell of 64 atoms that repeats every 9.8 Å, and the atoms were relaxed in the fixed cell. Each of two unlike sites was calculated."], "caution": "Some of these results are doubtful; see the notes after them.", "values": {"replaces": "Si", "heat_of_solution_from_its_element_eV": 0.79, "chemical_potential_of_the_replaced_atom_for_that_heat_from_its_element_eV": -1.75, "heat_of_solution_at_saturation_eV": 1.29, "change_of_volume_Å3_per_solute_atom": 9.4}, "structure": {"cell": {"a": 3.464}, "sites": [["Ni", "3c", 0, 0.5, 0.5], ["Si", "1a", 0, 0, 0]], "relaxed_in": "r²SCAN", "starting_structure": "a calculated one from the Materials Project"}, "ground_state": {"method": "r²SCAN", "program": "dft", "energy_above_hull_meV_per_atom": 0, "magnetic_order": "none"}, "notes_on_the_results": {"notes": ["Its heat of solution on Si is 0.79 eV, counted from trigonal Te (space group P3_121). That is for the growth of the host that favours the solute most, with a chemical potential, counted from the element at 0 K, of −1.75 eV for Si, in equilibrium with elemental Ni. The heat would be 3.75 eV on Ni, in the growth that favours each. So those differences needn't be site preferences. The Te prefers the site of Si to that of Ni by 3.12 eV where the host is grown poorest in Si, and the site of Si to that of Ni by 2.48 eV where it is poorest in Ni. At saturation the heat on Si is 1.29 eV, with chemical potentials, counted from the elements at 0 K, of −0.50 eV for Te and −1.75 eV for Si, in equilibrium with elemental Ni and solid Ni₅SiTe₂ (structure by analogy). That heat depends on how stable solid Ni₅SiTe₂ really is, for which only a predicted structure was used. The higher the heat at saturation, the less dissolves.", "With the Te on Si, relaxing moves the nearest atoms: 12 Ni by 0.07 Å outwards. The Te stays on the site, and as nearest neighbours has 12 Ni at 2.52 Å. By the cell's stress and the host's bulk modulus, each atom of Te would swell the crystal by 9.4 Å³, or 90% of a mean atom's volume. For the fixed cell's strain, 0.06 eV has been taken off its energy there. For a large misfit, larger cells changed the heats by up to 0.2 eV in our three tests, and may change them by more. This state has no moments, and no run started with one on the solute.", "On Ni the Te would change the volume by +12.9 Å³, and has 8 Ni at 2.47 Å and 4 Si at 2.69 Å.", "No site between the atoms was calculated. Each cell was relaxed again after the Te had been pushed 0.3 Å off its place, so that no symmetry could hold it. That gained no more than 0.02 eV. A lower form may still have been missed. Zero-point motion and the entropy of vibrations are left out.", "The remaining notes are on the crystal's structure and ground state.", "Learned potentials relaxed some other structures of this formula and put them higher, and DFT didn't calculate them, so one may still be lower."]}, "run_times": {"this_property": ["Choice of a supercell: 2 s on 16 vCPUs (Intel Xeon).", "r²SCAN single point (4 atoms, 3,456 k-points): 8 s on 4 vCPUs (Intel Xeon 6975P-C).", "r²SCAN single point, 2 runs (4 atoms, 3,456 k-points): 8 to 9 s each on 4 vCPUs (AMD EPYC).", "r²SCAN single point, 4 runs (64 atoms): from 22 s (3×3×3 k-mesh, spin-polarised) to 64 s (6×6×6 k-mesh) on 16 vCPUs (AMD EPYC), summing to 2.8 min.", "r²SCAN relaxation in a fixed cell, 6 runs (64 atoms, 3×3×3 k-mesh): from 17 s to 89 s (both of those: 4 steps) on 16 vCPUs (AMD EPYC), summing to 4.2 min.", "Together these used 1.9 vCPU-hours.", "Its runs, timed or not, include those on the perfect crystal, but not any shared ones behind its elements' energies and its competing phases."]}}